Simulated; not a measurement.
{"formula": "C4H16ClN8NpO6", "space_group": "C2/c", "property": "band gap", "method": {"name": "HSE06, without phonons or spin–orbit coupling", "program": "dft", "known_error": "We have no test on such magnets, and in our tests on four magnetic dioxides of actinides HSE06 missed the measured gap by 0.3 eV on average."}, "notes": ["Spin–orbit coupling, which is left out, splits a partly filled f shell, and may change this gap markedly.", "Coordinates of k are in the reciprocal axes of the conventional cell.", "The remaining notes are on the crystal's structure and ground state.", "A partly filled 5f shell has several states in r²SCAN, and a calculation can end in one that is up to 0.1 eV per atom above the lowest, with another gap and another ranking of the magnetic orders.", "The ground state's moments on neptunium are the spins alone, without the orbital moments that spin–orbit coupling brings. The real moments on neptunium, and their order, may be quite different, or they may vanish.", "r²SCAN puts the filled 5f levels of neptunium too high and the empty ones too low, so the real gap may be much wider than r²SCAN's.", "r²SCAN+rVV10 can choose the wrong magnetic order, or give one to a crystal that really has none."], "caution": "The crystal's structure or ground state is in some doubt; see the notes after the results.", "values": {"band_gap_eV": 4.24, "gap_type": "direct", "valence_top_at": "zone-boundary point k = (0.5, 0.5, 0)", "conduction_bottom_at": "zone-boundary point k = (0.5, 0.5, 0)", "least_direct_gap_eV": 4.24, "band_gap_with_spin_orbit_eV": null}, "structure": {"cell": {"a": 10.144, "b": 12.137, "c": 11.448, "beta": 101.53}, "sites": [["Np", "4e", 0, 0.216, 0.25], ["C", "8f", 0.0762, 0.3397, 0.9964], ["C", "8f", 0.1209, 0.0353, 0.6718], ["O", "8f", 0.0567, 0.0537, 0.1452], ["O", "8f", 0.1096, 0.2744, 0.0837], ["O", "8f", 0.1641, 0.2149, 0.3512], ["N", "8f", 0.0512, 0.3725, 0.5405], ["N", "8f", 0.1337, 0.1068, 0.586], ["N", "8f", 0.1701, 0.3792, 0.9396], ["N", "8f", 0.1772, 0.0597, 0.7851], ["H", "8f", 0.0747, 0.4271, 0.6082], ["H", "8f", 0.0752, 0.0942, 0.5044], ["H", "8f", 0.1205, 0.3521, 0.4922], ["H", "8f", 0.1401, 0.4294, 0.8684], ["H", "8f", 0.1743, 0.0023, 0.848], ["H", "8f", 0.1827, 0.1794, 0.6052], ["H", "8f", 0.2399, 0.1247, 0.8063], ["H", "8f", 0.2575, 0.337, 0.9453], ["Cl", "4e", 0, 0.4513, 0.25]], "relaxed_in": "r²SCAN+rVV10", "starting_structure": "a measured one from the Crystallography Open Database"}, "ground_state": {"method": "r²SCAN+rVV10", "program": "dft", "energy_above_hull_meV_per_atom": 26, "band_gap_eV": 2.03, "band_gap_with_spin_orbit_eV": 1.85, "magnetic_order": "ferromagnetic", "kind_of_order_is_decided_in_this_method": false}, "notes_on_the_results": {"notes": ["Both edges belong to the majority spin.", "The valence bands are as high at the zone-boundary point k = (0, 0, 0.5), to within 0.01 eV.", "HSE06 with spin–orbit coupling isn't set up here for magnets. The change that the coupling makes in r²SCAN+rVV10 would leave a gap of 4.06 eV, but what it does to this partly filled shell there needn't hold in HSE06.", "The remaining notes are on the crystal's structure and ground state.", "Its volume ends 5% smaller than in the measured structure from which it began. The calculation leaves out thermal and zero-point expansion.", "The magnetic order is undecided, since the lowest states are too close to rank with confidence.", "The magnetic order is in doubt, since the runs that ranked the orders may have filled the orbitals differently."]}, "run_times": {"this_property": ["HSE06 single point with band energies, 2 runs (72 atoms, 12 k-points, bands at 4 k-points, spin-polarised): 4.8 to 11 min each on 32 vCPUs.", "PBEsol+U single point, 2 runs (72 atoms, 9 k-points, spin-polarised): 16 to 24 s each on 16 vCPUs (AMD EPYC).", "PBEsol+U search for the lowest filling of the orbitals (72 atoms, 9 k-points, spin-polarised, light settings): 2.7 min on 16 vCPUs (AMD EPYC).", "Together these used 9.4 vCPU-hours."]}}